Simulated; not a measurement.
{"formula": "WMo2Se2S4", "space_group": "P3m1", "property": "Bader charges", "method": {"name": "r²SCAN+rVV10, with Bader's analysis of the density", "program": "our DFT code", "known_error": "In our tests on over 100 crystals, our DFT code's and VASP's mean charges of an element differed by 0.01 e in the median, and by about 0.3 e at most, in perchlorates, where our DFT code's match a calculation with all the electrons."}, "notes": ["A Bader charge is not an oxidation state: in a salt it's usually smaller, and in an alloy it also counts how the atoms share the space.", "Our own script averages the atoms' charges, and gives any maximum of the density on a bond between two like atoms of a non-metal or metalloid to those atoms.", "The values leave out spin–orbit coupling.", "The remaining notes are on the crystal's structure and ground state.", "With spin–orbit coupling a gap in r²SCAN+rVV10 is usually too narrow, so it needn't be nearer the real one than the gap without."], "caution": "The crystal's structure or ground state is in some doubt; see the notes after the results.", "values": {"mean_charges_e": {"W": 1.14, "Mo": 1.33, "Se": -0.56, "S": -0.67}, "mean_basin_volumes_Å3": {"W": 13.8, "Mo": 12.6, "Se": 24.2, "S": 22.0}}, "structure": {"cell": {"a": 3.214, "c": 19.592}, "sites": [["W", "1a", 0, 0, 0], ["Mo", "1a", 0, 0, 0.3573], ["Mo", "1b", "1/3", "2/3", 0.6729], ["Se", "1b", "1/3", "2/3", 0.0866], ["Se", "1b", "1/3", "2/3", 0.9134], ["S", "1a", 0, 0, 0.5942], ["S", "1a", 0, 0, 0.7517], ["S", "1b", "1/3", "2/3", 0.2786], ["S", "1b", "1/3", "2/3", 0.436]], "relaxed_in": "r²SCAN+rVV10", "starting_structure": "a calculated one from the Alexandria database"}, "ground_state": {"method": "r²SCAN+rVV10", "program": "our DFT code", "energy_above_hull_meV_per_atom": 41, "magnetic_order": "none"}, "notes_on_the_results": {"notes": ["The remaining notes are on the crystal's structure and ground state.", "Another structure of this formula, one from the Materials Project in space group P3m1 too but with its atoms arranged differently, lies 6 meV per atom below the crystal.", "At its size, the gap in r²SCAN+rVV10 is typically 20 to 40% too narrow, by our tests, and can be under half the real one."]}, "run_times": {"this_property": ["Our DFT code, r²SCAN+rVV10 single point with Bader charges (9 atoms, 288 k-points): 34 s on 4 vCPUs (AMD EPYC)."]}}